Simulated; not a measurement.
{"formula": "MnTi3Sb2(PO4)6", "space_group": "P1", "property": "relaxed structure and formation energy", "method": {"name": "r²SCAN+U (U = 1.7 eV on Mn and 1.4 eV on Ti)", "program": "dft", "known_error": "On oxides and halides with a U in our tests, it missed measured formation enthalpies by 0.03 eV per atom and volumes by 1% on average. Its competing phases and elements may have used any of our builds. Put on one zero, their energies agreed within 0.13 meV per atom in nine of ten, but about one magnetic run in fifty ended in another state."}, "notes": ["DFT took every step of the relaxation. No distortion of lower symmetry was looked for, except any that an order of spins or orbitals brings, so the crystal may be unstable against one.", "The values with spin–orbit coupling rest on a further run, with no atom moved and the spins started along c. All the others leave it out.", "The hull is built from a list of measured and predicted phases of these elements, in the same method. Most of those were relaxed by a learned potential and then loosely by DFT, which in a few left the potential's cell as it was.", "The energies of the metals with a U, and of O₂, F₂ and Cl₂, each have a shift that is fitted to measured formation enthalpies.", "A label such as Ti1 counts that element's sites, in the structure's order.", "The formation energy is relative to Mn's fitted energy, Ti's fitted energy, rhombohedral Sb, black P (measured enthalpies usually start from red P or else from white P, which lies higher) and O₂'s fitted energy.", "In our tests on oxides, the gap in r²SCAN with a U missed measured ones by 0.5 eV on average, and was about as often too wide as too narrow.", "r²SCAN+U can choose the wrong magnetic order, or give one to a crystal that really has none.", "With a U, an order of the d orbitals can distort a crystal far more than it really does."], "caution": "Some of these results are doubtful; see the notes after them.", "values": {"formation_energy_eV_per_atom": -2.511, "energy_above_hull_meV_per_atom": 75, "band_gap_eV": 0.56, "gap_is_direct": true, "least_direct_gap_eV": 0.56, "density_g_per_cm3": 3.45, "volume_Å3_per_atom": 13.54, "magnetic_order": "ferrimagnetic", "kind_of_order_is_decided_in_this_method": false, "net_moment_μB_per_formula_unit": 3.0, "formation_energy_with_spin_orbit_eV_per_atom": -2.509, "band_gap_with_spin_orbit_eV": 0.56, "dimensions_of_bonding": 3, "is_polar": true, "nearest_neighbours_Å": {"P–O": 1.5, "Ti–O": 1.82, "Mn–O": 2.03, "Sb–O": 2.03}, "neighbours": {"Mn": "6 O (3 at 2.03 to 2.04 and 3 at 2.31 to 2.39 Å) [MnO₆ octahedron, uneven bonds, angles 67 to 110°]", "Ti1 and Ti3": "6 O at 1.97 to 2.10 Å [TiO₆ octahedron, angles 83 to 95°]", "Ti2": "6 O (3 at 1.82 and 3 at 2.11 to 2.14 Å) [TiO₆ octahedron, uneven bonds, angles 72 to 100°]", "Sb1": "3 O (1 at 2.05, 1 at 2.06 and 1 at 2.07 Å) [distorted SbO₃ trigonal pyramid]", "Sb2": "3 O at 2.03 Å [SbO₃ trigonal pyramid]", "P1, P2, P3, P4, P5 and P6": "4 O at 1.50 to 1.63 Å", "O1, O4, O6, O9, O10, O12, O13, O16, O20, O21, O23 and O24": "1 P at 1.50 to 1.52 Å and 1 Ti at 1.97 to 2.10 Å (P–O–Ti 142 to 159°)", "O2, O5 and O18": "1 P at 1.51 to 1.52 Å and 1 Mn at 2.03 to 2.04 Å (P–O–Mn 125 to 131°)", "O3, O19 and O22": "1 P at 1.58 to 1.59 Å, 1 Sb at 2.03 Å (P–O–Sb 134 to 135°) and 1 Mn at 2.31 to 2.39 Å", "O7, O11 and O15": "1 P at 1.63 Å, 1 Sb at 2.05 to 2.07 Å and 1 Ti at 2.11 to 2.14 Å", "O8, O14 and O17": "1 P at 1.56 Å and 1 Ti at 1.82 Å (P–O–Ti 153 to 154°)"}, "shortest_distances_of_other_pairs_Å": {"Ti–Sb": 3.04, "Mn–Sb": 3.17}, "lowest_mixture_of_other_formulas": [{"formula": "MnTi4(PO4)6", "space_group": "R-3", "share_of_atoms": 0.713, "formation_energy_eV_per_atom": -2.8, "structure_is_from": "the Materials Project"}, {"formula": "SbPO4", "space_group": "P2_1/m", "share_of_atoms": 0.222, "formation_energy_eV_per_atom": -2.124, "structure_is_from": "the Materials Project"}, {"formula": "Mn2P2O7", "space_group": "C2/m", "share_of_atoms": 0.041, "formation_energy_eV_per_atom": -2.459}, {"formula": "Sb", "share_of_atoms": 0.018}, {"formula": "TiO2", "space_group": "I4_1/amd", "share_of_atoms": 0.006, "formation_energy_eV_per_atom": -3.301, "structure_is_from": "the Materials Project"}], "energy_above_that_mixture_meV_per_atom": 75, "lower_form_from_a_second_start": {"space_group": "P1", "cell": {"a": 8.424, "b": 8.464, "c": 9.237, "alpha": 115.87, "beta": 92.51, "gamma": 120.11}, "sites": [["Mn", "1a", -0.018, -0.0051, 0.0214], ["Ti", "1a", 0.1953, 0.3769, 0.5518], ["Ti", "1a", 0.4886, 0.9683, 0.4562], ["Ti", "1a", 0.6912, 0.3865, 0.076], ["Sb", "1a", 0.3773, 0.7077, -0.0129], ["Sb", "1a", 0.8665, 0.7266, 0.6077], ["P", "1a", 0.0924, 0.4828, 0.2794], ["P", "1a", 0.3038, 0.1643, 0.7456], ["P", "1a", 0.3838, 0.1803, 0.2713], ["P", "1a", 0.5958, 0.8914, 0.7617], ["P", "1a", 0.7739, 0.869, 0.248], ["P", "1a", 0.8905, 0.4598, 0.7787], ["O", "1a", 0.0946, 0.5192, 0.7722], ["O", "1a", 0.1041, 0.3109, 0.1439], ["O", "1a", 0.1331, 0.9861, 0.769], ["O", "1a", 0.1217, 0.5029, 0.4547], ["O", "1a", 0.1884, 0.9912, 0.1338], ["O", "1a", 0.2309, 0.2761, 0.704], ["O", "1a", 0.2442, 0.7016, 0.3021], ["O", "1a", 0.3499, 0.0463, 0.5959], ["O", "1a", 0.3798, 0.3464, 0.4288], ["O", "1a", 0.4451, 0.6853, 0.7641], ["O", "1a", 0.4795, 0.0959, 0.3351], ["O", "1a", 0.4751, 0.3181, 0.9106], ["O", "1a", 0.523, 0.2983, 0.1943], ["O", "1a", 0.5288, 0.8485, 0.5876], ["O", "1a", 0.6074, 0.852, 0.3159], ["O", "1a", 0.6271, 0.0854, 0.9131], ["O", "1a", 0.7404, 0.2419, 0.6207], ["O", "1a", 0.7207, 0.8512, 0.0757], ["O", "1a", 0.7916, 0.9048, 0.7803], ["O", "1a", 0.7771, 0.6768, 0.2162], ["O", "1a", 0.8683, 0.4776, 0.9453], ["O", "1a", 0.8691, 0.6343, 0.7719], ["O", "1a", 0.8904, 0.4377, 0.2291], ["O", "1a", 0.969, 0.0755, 0.3702]]}}, "structure": {"cell": {"a": 8.589, "b": 8.597, "c": 9.058, "alpha": 117.89, "beta": 90.13, "gamma": 119.95}, "sites": [["Mn", "1a", 0, 0, 0], ["Ti", "1a", 0.196, 0.3819, 0.5682], ["Ti", "1a", 0.5019, 0.9908, 0.4859], ["Ti", "1a", 0.6966, 0.386, 0.0773], ["Sb", "1a", 0.372, 0.7246, 0.0867], ["Sb", "1a", 0.8635, 0.7219, 0.5844], ["P", "1a", 0.099, 0.4744, 0.2622], ["P", "1a", 0.2964, 0.1722, 0.7591], ["P", "1a", 0.3807, 0.1632, 0.257], ["P", "1a", 0.5942, 0.8847, 0.7667], ["P", "1a", 0.7933, 0.88, 0.2569], ["P", "1a", 0.8853, 0.4686, 0.7639], ["O", "1a", 0.0719, 0.5045, 0.7446], ["O", "1a", 0.1041, 0.3116, 0.0983], ["O", "1a", 0.1206, 0.9807, 0.7593], ["O", "1a", 0.1629, 0.4937, 0.4301], ["O", "1a", 0.2061, 0.9912, 0.0989], ["O", "1a", 0.2344, 0.2936, 0.7288], ["O", "1a", 0.2566, 0.6975, 0.281], ["O", "1a", 0.3466, 0.0553, 0.5962], ["O", "1a", 0.3531, 0.2816, 0.4288], ["O", "1a", 0.4431, 0.6783, 0.7457], ["O", "1a", 0.4526, 0.0288, 0.2772], ["O", "1a", 0.4546, 0.3089, 0.926], ["O", "1a", 0.5444, 0.3214, 0.2286], ["O", "1a", 0.5465, 0.8835, 0.5996], ["O", "1a", 0.5897, 0.8335, 0.2833], ["O", "1a", 0.6311, 0.0791, 0.9305], ["O", "1a", 0.7214, 0.2565, 0.5979], ["O", "1a", 0.7781, 0.874, 0.0873], ["O", "1a", 0.7853, 0.8986, 0.7643], ["O", "1a", 0.7964, 0.7003, 0.2463], ["O", "1a", 0.8528, 0.4727, 0.9287], ["O", "1a", 0.8697, 0.6435, 0.7623], ["O", "1a", 0.9175, 0.463, 0.2506], ["O", "1a", 0.9435, 0.0918, 0.4175]], "relaxed_in": "r²SCAN+U (U = 1.7 eV on Mn and 1.4 eV on Ti)", "before_relaxation": {"source": "a calculated one from the Alexandria database", "space_group": "R3", "cell": {"a": 8.729, "c": 22.381}, "sites": [["Mn", "3a", 0, 0, 0], ["Ti", "3a", 0, 0, 0.1959], ["Ti", "3a", 0, 0, 0.4981], ["Ti", "3a", 0, 0, 0.6971], ["Sb", "3a", 0, 0, 0.361], ["Sb", "3a", 0, 0, 0.8582], ["P", "9b", 0.0022, 0.2965, 0.0917], ["P", "9b", 0.042, 0.6692, 0.2594], ["O", "9b", 0.0002, 0.1943, 0.148], ["O", "9b", 0.0005, 0.809, 0.5363], ["O", "9b", 0.0045, 0.1719, 0.4306], ["O", "9b", 0.0114, 0.8279, 0.2571], ["O", "9b", 0.0262, 0.1901, 0.7576], ["O", "9b", 0.0427, 0.2357, 0.0337], ["O", "9b", 0.1397, 0.6732, 0.3167], ["O", "9b", 0.175, 0.6991, 0.5894]]}}, "notes_on_the_results": {"notes": ["A second start reached a lower form with another magnetic state, so the kind of order isn't decided.", "The lowest orders that were compared lie within 1 meV per magnetic atom of each other, so in this method the crystal would order only below about 10 K, if at all, unless other pairs of spins couple more strongly.", "The crystal's relaxation began in space group R3 with 36 atoms in the primitive cell, and didn't keep that symmetry.", "Through its 6 O, Mn shares a face with 1 Sb, and corners with 6 P. Through their 6 O, Ti1 and Ti3 each share corners with 6 P. Through its 6 O, Ti2 shares a face with 1 Sb, and corners with 6 P. Through its 3 O, Sb1 shares a face with 1 Ti, and corners with 3 P. Through its 3 O, Sb2 shares a face with 1 Mn, and corners with 3 P. Through its 4 O, each P shares corners with 1 Mn, 3 Ti and 1 Sb.", "Started from a learned potential's guess instead, DFT relaxes the crystal into another form, with space group P1 and 13.40 Å³ per atom, which is 7 meV per atom lower, and which the energy above the hull doesn't count. That form is antiferromagnetic, with moments of up to 4.07 μB within atomic spheres.", "Neighbours in that form: Mn has 6 O at 2.00 to 2.70 Å [1 more O at 3.01 Å]. Ti1 has 6 O at 1.94 to 2.31 Å [TiO₆ octahedron, uneven bonds, angles 70 to 109°]. Ti2 and Ti3 have 6 O at 1.88 to 2.06 Å [TiO₆ octahedron, angles 85 to 95°]. Sb1 has 5 O (3 at 2.12 to 2.43 and 2 at 2.89 to 2.93 Å) [2 more O at 3.09 to 3.18 Å]. Sb2 has 3 O (1 at 1.99, 1 at 2.00 and 1 at 2.04 Å) [SbO₃ trigonal pyramid]. P1, P2, P3, P4, P5 and P6 have 4 O at 1.50 to 1.60 Å. O1 and O10 have 1 P at 1.54 to 1.57 Å, 1 Sb at 2.12 to 2.27 Å and 1 Ti at 2.18 to 2.31 Å. O2 and O5 have 1 P at 1.50 to 1.51 Å and 1 Mn at 2.00 to 2.01 Å (P–O–Mn 128 to 142°). O3 and O22 have 1 P at 1.59 to 1.60 Å, 1 Sb at 1.99 to 2.00 Å (P–O–Sb 131 to 137°) and 1 Mn at 2.51 to 2.70 Å. O4, O7, O8, O9, O11, O12, O13, O14, O16, O17, O20, O21, O23 and O24 have 1 P at 1.50 to 1.55 Å and 1 Ti at 1.88 to 2.06 Å (P–O–Ti 135 to 167°). O6 and O15 have 1 P at 1.52 to 1.53 Å, 1 Ti at 1.91 to 2.02 Å (P–O–Ti 149 to 154°) and 1 Sb at 2.89 to 2.93 Å. O18 has 1 P at 1.55 Å, 1 Mn at 2.13 Å (P–O–Mn 108°) and 1 Sb at 2.43 Å. O19 has 1 P at 1.59 Å, 1 Sb at 2.04 Å and 1 Mn at 2.26 Å. The shortest Mn–P distance is 3.00 Å, Sb–P 3.23 Å, Mn–Sb 3.25 Å and Ti–Sb 3.42 Å.", "The other values and the later notes are of the crystal, and not of that form.", "The TiO₂ in the mixture lies 8 meV per atom below its usual form, which is in space group P4_2/mnm (COD 9001681).", "No other structure of this formula was found to lie lower.", "The magnetic order is undecided, since the lowest states are too close to rank with confidence.", "Occupations of the d shells' natural orbitals, out of 1 for each spin, with U = 1.7 eV on Mn and 1.4 eV on Ti: Mn, majority 1.00 × 2, 0.99 × 3 and minority 0.08, 0.07, 0.03 × 3; Ti1, majority 0.98, 0.21, 0.17, 0.10 × 2 and minority 0.19, 0.17, 0.09 × 2, 0.06; Ti2, majority 0.27, 0.26, 0.20, 0.18, 0.17 and minority 0.27, 0.26, 0.18 × 2, 0.14; Ti3, majority 0.94, 0.21, 0.18, 0.10 × 2 and minority 0.19, 0.17, 0.09 × 2, 0.06.", "The electrons with a U may settle in several states, and this is the lowest that a search found in this cell. The orbitals with a U have less symmetry than the starting structure, and the atoms were free to follow.", "The band gap is direct, at the zone-boundary point k = (0, 0.5, 0). Both edges of the gap belong to the minority spin. The conduction bands are as low at the zone-boundary point k = (0.5, 0, −0.5), to within 0.01 eV. Here k is in the reciprocal axes of the conventional cell."]}, "run_times": {"relaxation_and_ground_state": ["The learned potential PET-OMat, first guess at the structure, which DFT may not use (36 atoms): 18 s on 4 vCPUs (AMD EPYC).", "r²SCAN+U single point, 58 runs (spin-polarised): from 15 s (36 atoms, 12 k-points, light settings) to 5.1 min (72 atoms, 40 k-points) on 16 vCPUs (AMD EPYC), summing to 67 min.", "r²SCAN+U search for the lowest filling of the orbitals, 2 runs (36 atoms, 9 k-points, spin-polarised, light settings): 13 to 15 min each on 4 vCPUs (AMD EPYC).", "r²SCAN+U search for the lowest filling of the orbitals, 4 runs (spin-polarised, light settings): from 49 s to 3.0 min (both of those: 36 atoms, 8 k-points) on 16 vCPUs, summing to 7.3 min.", "r²SCAN+U relaxation, 9 runs (spin-polarised): from 69 s (36 atoms, 3×3×3 k-mesh, 5 steps) to 8.0 min (36 atoms, 48 k-points, 13 steps) on 16 vCPUs (AMD EPYC), summing to 28 min.", "r²SCAN+U single point with band energies, 3 runs (36 atoms, spin-polarised): from 41 s (3×3×3 k-mesh, bands at 16 k-points) to 3.8 min (80 k-points, bands at 198 k-points) on 16 vCPUs (AMD EPYC), summing to 6.6 min.", "r²SCAN+U+SOC single point with band energies (36 atoms, 3×3×3 k-mesh, bands at 16 k-points): 1.9 min on 16 vCPUs (AMD EPYC).", "Together these used 31 vCPU-hours."]}}